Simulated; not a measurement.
{"material": "amorphous As₄₅Se₃₅S₂₀", "nominal_atomic_percent": {"As": 45.0, "S": 20.0, "Se": 35.0}, "how_its_cells_were_made": "A learned potential (a NEP) cooled 6 melts of about 100 atoms (starting temperature 1200 K) at 0.7 K/ps, under 0.3 GPa, and another, PET-MAD, annealed them. VASP, in r²SCAN+rVV10 without spin, then relaxed each glass's atoms and volume at 0 K. The melts were cooled under a load, which was chosen to bring six trial glasses near their measured densities. So fast a quench leaves more disorder than a real glass has, and the composition may really crystallise or unmix.", "cell": "Number 2 of 6. One cell's values scatter about the glass's.", "atoms_in_the_cell": {"As": 46, "S": 20, "Se": 36}, "structure": {"method": "A learned potential's quench, last relaxed in r²SCAN+rVV10 by our DFT code.", "cubic_cell_side_angstrom": 14.232, "positions_angstrom": {"As": [[0.28, 8.04, 13.75], [7.81, 11.87, 0.12], [9.21, 9.14, 1.44], [2.49, 4.26, 2.95], [13.19, 2.95, 2.23], [13.82, 12.81, 6.92], [2.73, 12.55, 11.82], [6.51, 12.75, 8.51], [4.96, 10.14, 10.45], [1.34, 1.12, 9.71], [2.88, 0.96, 5.39], [12.59, 10.88, 9.76], [2.23, 5.81, 11.97], [0.71, 9.23, 1.64], [12.02, 10.83, 3.94], [11.14, 7.02, 13.94], [9.73, 7.52, 5.1], [6.33, 3.45, 3.27], [13.35, 5.85, 14.22], [1.28, 2.79, 7.88], [11.85, 0.56, 0.24], [9.46, 3.93, 11.08], [4.62, 3.4, 12.87], [5.3, 6.55, 11.35], [8.37, 1.14, 9.75], [7.88, 8.27, 13.7], [11.76, 6.49, 7.92], [13.22, 0.22, 9.88], [6.68, 10.26, 3.35], [14.18, 12.23, 1.45], [7.73, 0.83, 6.26], [5.42, 0.3, 13.49], [4.96, 12.61, 6.52], [10.45, 12.58, 12.35], [6.58, 6.1, 5.46], [2.67, 10.59, 0.79], [2.56, 8.27, 8.73], [3.35, 6.78, 5.36], [14.17, 6.41, 8.79], [4.14, 8.55, 1.23], [0.27, 14.06, 3.25], [10.08, 7.19, 10.99], [9.75, 3.77, 1.48], [9.2, 9.75, 6.15], [12.98, 3.53, 10.34], [11.05, 3.2, 3.52]], "S": [[0.05, 12.47, 9.79], [6.46, 10.03, 13.97], [0.5, 8.41, 9.71], [3.8, 5.06, 10.46], [10.77, 7.56, 1.87], [5.38, 2.23, 0.43], [1.97, 10.64, 12.86], [8.52, 5.76, 10.13], [4.95, 12.17, 11.49], [10.01, 2.67, 9.26], [3.58, 7.62, 12.39], [6.0, 14.09, 5.14], [10.9, 0.6, 12.43], [7.54, 8.27, 2.69], [6.45, 3.82, 5.49], [11.89, 7.36, 5.85], [13.34, 3.54, 8.08], [13.06, 5.77, 10.7], [12.52, 2.73, 0.05], [0.76, 1.56, 6.03]], "Se": [[10.2, 0.91, 3.39], [8.82, 1.52, 1.53], [6.07, 13.17, 1.14], [6.87, 10.42, 9.02], [9.7, 11.19, 4.25], [4.75, 5.13, 2.59], [2.17, 4.68, 5.36], [3.11, 10.61, 8.93], [7.96, 5.04, 2.43], [2.64, 4.34, 13.86], [10.75, 8.4, 9.0], [12.35, 8.88, 12.95], [2.2, 7.32, 1.96], [6.82, 9.8, 5.73], [10.63, 12.33, 9.98], [7.49, 2.6, 11.47], [0.93, 2.94, 11.21], [8.85, 9.15, 11.68], [11.85, 11.63, 1.7], [2.63, 1.93, 2.79], [4.95, 6.5, 7.19], [12.27, 0.23, 7.66], [13.31, 5.4, 2.33], [3.37, 14.02, 7.66], [2.17, 13.1, 4.27], [1.7, 8.19, 6.49], [13.85, 13.56, 13.74], [12.66, 13.16, 4.73], [6.16, 5.23, 13.21], [6.63, 1.77, 8.22], [8.52, 6.41, 6.86], [12.53, 10.76, 7.34], [3.02, 14.2, 13.57], [4.36, 9.61, 3.43], [8.05, 12.72, 12.13], [8.57, 13.06, 7.3]]}}, "density": {"method": "The volume that VASP's r²SCAN+rVV10 gave after the learned potential's quench.", "known_error": "It was about 4% under the measured density in 32 chalcogenide glasses and films.", "g_per_cm3": 3.99}, "thermal_conductivity": {"method": "Calculated by the harmonic theory of Allen and Feldman, in r²SCAN+rVV10 without spin, by our plane-wave PAW DFT code. That relaxed the cell's atoms again at its volume, to 0.003 eV/Å, and found its force constants by perturbation theory, at 300 eV and Γ. They were interpolated to 4×4×4 wavevectors, with the long-ranged forces of the Born charges. A mode's diffusivity sums its couplings to the others by the heat flux, and we gave that sum's delta function a Gaussian's standard deviation of 0.44 meV, which is four spacings of the lower half of the modes. The modes have Bose–Einstein statistics, and the structure is frozen at every temperature. Anharmonicity, the long free paths of sound waves, any electrons' heat and a film's interfaces are left out.", "known_error": "It usually reads low, and it failed its check on changes. For about 35 chalcogenide glasses and films at room temperature, it gave a median of about 0.75 of the measured value, and 0.6 to 1.15 for eight in ten. Most bulk selenides read about 0.7, as did Ge₂Sb₂Te₅, the best-measured film, while one laboratory's films and two Te-rich glasses mostly read high. It followed the changes among bulk Ge–Ga–Se glasses, but among like tellurides it did worse than assuming none. Other temperatures are unchecked, and many such glasses soften or crystallise below 600 K.", "at_300_k_w_per_m_k": 0.151, "along_x_y_and_z_at_300_k_w_per_m_k": [0.163, 0.163, 0.127], "by_temperature_w_per_m_k": {"100 K": 0.134, "150 K": 0.143, "200 K": 0.148, "250 K": 0.15, "300 K": 0.151, "400 K": 0.152, "500 K": 0.153, "600 K": 0.153}}, "dielectric_response": {"method": "Perturbation theory in r²SCAN+rVV10 by our DFT code, on one shifted k-point, with the ions' part from the harmonic modes at Γ. One soft mode can dominate that part in a cell.", "known_error": "These weren't checked against measurements, and defect levels in a quenched cell's gap can inflate them. In 99 chalcogenide cells the electronic constant was a median 6% above that of a method in VASP, and the static one 9%.", "electronic_dielectric_constant": 7.69, "static_dielectric_constant": 11.5, "mean_born_charges_e": {"As": 1.55, "S": -1.47, "Se": -1.17}}, "run_times": ["r²SCAN+rVV10 relaxation, perturbation theory with a field and Allen–Feldman sums in our DFT code (102 atoms): 1,002 s on 16 vCPUs (AMD EPYC)."]}